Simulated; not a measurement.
{"series": "Guests making the same hops into vacancies of amorphous Ni₆₀Nb₄₀, in which only the guest changes", "guest": "Ni", "host": "amorphous Ni₆₀Nb₄₀", "what": "One Ni atom on a site of Nb or Ni, hopping into a vacancy of that site's element beside it. A real glass needn't diffuse by vacancies, which can close up, above all when it's warm.", "method": "Plane-wave PAW DFT in our DFT code, in neutral cells at the host's own lattice, with a Gaussian smearing of 0.1 eV and no vibrational terms. r²SCAN relaxed the atoms to about 0.025 eV/Å, and ran climbing-image elastic bands to 0.06, at the one k-point (¼, ¼, ¼) and without the program's default test that a top has only one unstable direction. Its energies are single points with a search for lower electronic states, on a shifted 2×2×2 mesh, with a smooth cutoff centred on 510 eV, and are extrapolated to no smearing. PBEsol and RPBE have the same structures, scaled to the host's volume in that functional, with no relaxation or search of their own, so a very low barrier can come out negative. They start from r²SCAN's state, or for a foreign guest from V to Ni afresh, with a moment on it.", "search": "The learned potential PET-MAD-S 1.6 tried 96 random vacancies, each with up to three of its nearest like atoms. 64 stayed open at both ends of a hop with a barrier, and each took its easiest such hop. r²SCAN ran 12 of them for the host's own atom, and these are among those that it confirmed. So they aren't a fair sample of all its sites, and probably favour that atom over a guest. A guest starts from that atom's band. The potential also relaxed three bowed paths for it, and r²SCAN ran the lowest that went another way, if that was about as low. Other neighbours' hops, and the vacancy's way back round the guest, weren't tried.", "definitions": "The substitution energy is that of exchanging a host atom for the guest, with both elements as reservoirs. It and the binding count from any lower state to which the host relaxed once its atom was put back (host_settled_by_eV). A vacancy's formation energy is against its own element too. The binding is positive where the guest makes the vacancy cheaper to form. The barrier is the path's top over its start. The activation over the host's own atom is the guest's barrier, less that atom's on the same hop and less the binding. An element's reference is its crystal, relaxed in each functional: face-centred cubic Ni (μB an atom: 0.7 in r²SCAN, 0.6 in PBEsol, 0.7 in RPBE); body-centred cubic Nb. A rate is (kT/h) exp(−barrier/kT), with that prefactor assumed, for a guest that is already at the start. It ignores the hop back, and so is no rate of diffusion. Neighbours lie within 0.45 Å of the sum of the two covalent radii. Charges and volumes are Bader's, and are null where the program warned of unstable basins at or beside the guest, and for Be, whose charges proved erratic. Moments are Hirshfeld's, and in a host that is otherwise no magnet a small one on the cell alone may be an artefact. atoms_near lists those within 3.6 Å of the guest, by their x, y and z from it in Å. band is at the one k-point, and gives each image's distance of the guest from its start in Å, and its energy in eV. Of the other bands, an unfinished one was usually stopped as too high, so its top is no saddle, and one to no well ends under 0.05 eV below its top. band's_warnings are the program's own codes. estimated_change_at_a_relaxed_volume_eV comes from the pressures and the bulk modulus, and isn't included in any value.", "lab_check": "This missed its check. In 14 cases in glasses of metals alone, changes between guests in the main method's mean activation over the host's own atom were set against those in measured activation energies of diffusion (Hahn et al., 1987; Dörner and Mehrer, 1991; Sharma et al., 1994; Faupel et al., 2003). They were off by a mean of 0.28 eV, or 99% of their measured size, and 3 of the 6 over 0.3 eV had the right sign. No barrier, binding, substitution energy or vacancy's energy was checked by itself.", "known_errors": "Sites differ, and one guest's barriers in one host scatter by a median 60% of their mean. A missed path leaves a barrier too high. Twice as many bowed paths from another seed moved 48 barriers by a mean of 0.000 eV (0.0% of their mean size). Going from the one k-point to the mesh moved 1309 barriers of voids and vacancies by a mean of 0.05 eV (5% of their mean size), and a 3×3×3 mesh then moved 16 voids' barriers by a mean of 0.02 eV (1% of their mean size). VASP's r²SCAN, on the same structures, differed from 23 barriers by a mean of 0.005 eV (0.5% of their mean size). The test of a top's order left 13 voids' barriers unchanged, 12 of them in metallic glasses. Three more, in trial cells of nitrides, gave no comparison, as the repeat found a lower start. No larger cell was tried.", "the_host": {"cells": "3 periodic cells with no surface, chosen from four or five for a low energy and no strong Bragg peak, though so small a cell can be partly ordered or demixed. Learned potentials quenched them from the melt (NEP89, under 1 GPa, at about 1, 2 and 6 K/ps). The learned PET-MAD-S 1.6 annealed each briefly and kept whichever of 580 or more local disturbances, swaps of unlike atoms among them, lowered it, and r²SCAN relaxed it to about zero stress. Such a glass can still settle further, and a deposited film can be more porous, less pure or crystalline.", "atoms_in_a_cell": {"Nb": 40, "Ni": 60}, "in_r²SCAN_without_spin": {"density_g_cm3": 8.9, "one_cell's_rough_bulk_modulus_GPa": 210, "states_at_the_Fermi_level_per_eV_and_atom": 0.9, "mean_Bader_charges_e": {"Nb": 0.94, "Ni": -0.62}}}, "over_the_hops": {"on_Nb_sites": {"substitution_energy_eV": {"count": 2, "mean": {"r²SCAN": 0.5, "PBEsol": 0.41, "RPBE": 0.37}, "r²SCAN's_range": [0.43, 0.56], "r²SCAN's_standard_error": 0.06, "methods'_agreement_beyond_0.05_eV": {"on_each_member's_sign": {"agree": 2, "disagree": 0}, "on_each_pair's_order": {"agree": 1, "disagree": 0}}}, "binding_to_the_vacancy_eV": null, "barrier_eV": null, "activation_over_the_host's_own_atom_eV": null}, "on_Ni_sites": {"barrier_eV": {"count": 2, "mean": {"r²SCAN": 0.33, "PBEsol": 0.3, "RPBE": 0.23}, "r²SCAN's_range": [0.3, 0.36], "r²SCAN's_standard_error": 0.03, "methods'_agreement_beyond_0.05_eV": {"on_each_member's_sign": {"agree": 2, "disagree": 0}, "on_each_pair's_order": {"agree": 1, "disagree": 0}}}}}, "hops": [{"hop": 1, "cell": 1, "between_sites_of": "Nb", "no_barrier": "Beside this guest, a host atom (Nb) moved into the vacancy, so the guest doesn't make this hop.", "no_binding": "The vacancy didn't stay open beside this guest.", "substitution_energy_eV": {"r²SCAN": 0.43, "PBEsol": 0.33, "RPBE": 0.3}, "barrier_of_the_host's_own_atom_eV": {"r²SCAN": 0.83, "PBEsol": 0.89, "RPBE": 0.91}, "vacancy's_formation_energy_with_no_guest_eV": {"r²SCAN": 2.83, "PBEsol": 2.92, "RPBE": 2.54}, "in_r²SCAN": {"with_no_vacancy": {"distance_from_the_site_Å": 0.2, "neighbours": {"Nb": {"count": 7, "shortest_Å": 2.69, "mean_Å": 2.86}, "Ni": {"count": 5, "shortest_Å": 2.66, "mean_Å": 2.82}}, "charge_e": -0.47, "volume_Å³": 14.7, "moment_μB": 0.0}, "at_the_start": {"neighbours": {"Nb": {"count": 6, "shortest_Å": 2.54, "mean_Å": 2.82}, "Ni": {"count": 5, "shortest_Å": 2.54, "mean_Å": 2.67}}, "charge_e": -0.54, "volume_Å³": 14.7, "moment_μB": 0.0, "atoms_near": "Nb 2.34 0.08 -0.99; Ni -1.29 1.97 -0.95; Nb -0.28 -1.72 1.92; Ni 1.42 -2.26 0.04; Nb -2.67 -0.09 0.11; Ni 2.11 -0.46 1.63; Ni 0.53 -1.62 -2.11; Ni -1.57 -0.27 -2.21; Nb -1.29 -2.51 -0.61; Ni 0.39 0.92 -2.76; Nb 1.56 2.08 1.55; Ni 0.45 0.57 3.09; Nb -1.58 2.28 1.56"}}}, {"hop": 2, "cell": 1, "between_sites_of": "Nb", "no_barrier": "Beside this guest, a host atom (Ni) moved into the vacancy, so the guest doesn't make this hop.", "no_binding": "The vacancy didn't stay open beside this guest.", "substitution_energy_eV": {"r²SCAN": 0.56, "PBEsol": 0.5, "RPBE": 0.43}, "barrier_of_the_host's_own_atom_eV": {"r²SCAN": 0.77, "PBEsol": 0.83, "RPBE": 0.78}, "vacancy's_formation_energy_with_no_guest_eV": {"r²SCAN": 2.2, "PBEsol": 2.27, "RPBE": 2.02}, "in_r²SCAN": {"with_no_vacancy": {"distance_from_the_site_Å": 0.3, "neighbours": {"Nb": {"count": 5, "shortest_Å": 2.54, "mean_Å": 2.92}, "Ni": {"count": 8, "shortest_Å": 2.46, "mean_Å": 2.61}}, "charge_e": -0.27, "volume_Å³": 13.1, "moment_μB": 0.0}, "at_the_start": {"neighbours": {"Nb": {"count": 4, "shortest_Å": 2.54, "mean_Å": 2.81}, "Ni": {"count": 8, "shortest_Å": 2.41, "mean_Å": 2.64}}, "charge_e": -0.27, "volume_Å³": 13.2, "moment_μB": 0.0, "atoms_near": "Ni 1.83 -0.18 -1.56; Ni 0.33 -2.22 -0.96; Ni -1.26 2.13 0.20; Nb -2.38 -0.35 0.81; Ni 1.18 2.31 0.32; Nb -0.13 1.38 2.30; Ni -0.27 -0.52 -2.63; Ni -2.05 0.75 -1.68; Ni -0.66 -1.20 2.45; Nb 0.36 2.00 -2.06; Ni -2.01 -1.72 -1.21; Ni 1.64 -0.61 2.49; Nb 3.04 0.24 0.65; Ni 2.36 -2.15 0.07"}}}, {"hop": 3, "cell": 2, "between_sites_of": "Ni", "barrier_eV": {"r²SCAN": 0.36, "PBEsol": 0.36, "RPBE": 0.3}, "end_over_start_eV": {"r²SCAN": -0.55, "PBEsol": -0.61, "RPBE": -0.53}, "vacancy's_formation_energy_with_no_guest_eV": {"r²SCAN": 2.02, "PBEsol": 2.16, "RPBE": 1.91}, "log10_of_the_hop's_rate_per_s": {"100 °C": {"r²SCAN": 8.0, "PBEsol": 8.1, "RPBE": 8.9, "spread": 0.9}, "400 °C": {"r²SCAN": 10.4, "PBEsol": 10.5, "RPBE": 10.9, "spread": 0.5}}, "in_r²SCAN": {"at_the_start": {"neighbours": {"Nb": {"count": 5, "shortest_Å": 2.45, "mean_Å": 2.66}, "Ni": {"count": 4, "shortest_Å": 2.3, "mean_Å": 2.51}}, "charge_e": -0.7, "volume_Å³": 14.8, "moment_μB": 0.0, "atoms_near": "Ni 1.79 0.61 1.30; Nb -2.19 0.81 0.75; Ni -1.24 1.32 -1.71; Nb -1.24 -2.19 -0.19; Nb 0.57 -0.78 -2.42; Ni 2.40 0.41 -0.97; Ni 0.87 2.21 -1.14; Nb -0.26 -1.31 2.43; Nb 0.31 2.72 1.13; Ni -0.30 1.18 2.83; Nb -2.26 -0.67 -2.52"}, "at_the_top": {"neighbours": {"Nb": {"count": 4, "shortest_Å": 2.41, "mean_Å": 2.63}, "Ni": {"count": 3, "shortest_Å": 2.29, "mean_Å": 2.46}}, "charge_e": -0.57, "volume_Å³": 14.7, "moment_μB": 0.0, "atoms_near": "Ni 1.20 1.39 1.37; Nb -1.81 -1.58 -0.12; Ni 2.03 1.11 -0.90; Nb 0.13 -0.20 -2.48; Ni -1.32 1.68 -1.47; Nb -0.76 -0.68 2.55; Nb -2.40 1.39 0.78; Ni 0.40 -2.65 -1.39; Ni 0.54 2.93 -0.92; Ni 2.91 -0.52 1.07; Nb 2.75 -1.20 -1.66; Ni -0.04 -3.34 0.91; Ni -0.77 1.87 2.94"}, "moving_most_across_the_top": "the guest", "at_the_end": {"neighbours": {"Nb": {"count": 5, "shortest_Å": 2.6, "mean_Å": 2.72}, "Ni": {"count": 6, "shortest_Å": 2.42, "mean_Å": 2.55}}, "charge_e": -0.54, "volume_Å³": 13.7, "moment_μB": 0.0}, "jump_Å": 1.96, "neighbours_left_behind": 4, "other_atoms_that_moved_over_1_Å": [], "band": [[0.0, 0.0], [0.1, 0.05], [0.4, 0.23], [0.8, 0.38], [1.1, 0.26], [1.5, -0.11], [1.9, -0.4], [1.9, -0.42], [2.0, -0.46]], "moved_with_spin": false, "rise_in_the_cell's_pressure_from_start_to_top_GPa": -0.08, "estimated_change_at_a_relaxed_volume_eV": {"barrier": 0.0}}}, {"hop": 4, "cell": 3, "between_sites_of": "Ni", "barrier_eV": {"r²SCAN": 0.3, "PBEsol": 0.25, "RPBE": 0.17}, "end_over_start_eV": {"r²SCAN": -0.54, "PBEsol": -0.59, "RPBE": -0.48}, "vacancy's_formation_energy_with_no_guest_eV": {"r²SCAN": 1.45, "PBEsol": 1.59, "RPBE": 1.39}, "log10_of_the_hop's_rate_per_s": {"100 °C": {"r²SCAN": 8.9, "PBEsol": 9.5, "RPBE": 10.6, "spread": 1.7}, "400 °C": {"r²SCAN": 10.9, "PBEsol": 11.3, "RPBE": 11.9, "spread": 1.0}}, "in_r²SCAN": {"at_the_start": {"neighbours": {"Nb": {"count": 7, "shortest_Å": 2.38, "mean_Å": 2.72}, "Ni": {"count": 3, "shortest_Å": 2.32, "mean_Å": 2.51}}, "charge_e": -0.83, "volume_Å³": 14.6, "moment_μB": 0.0, "atoms_near": "Ni -0.84 -0.61 2.07; Nb -0.11 -1.79 -1.56; Ni 2.11 -0.57 -1.18; Nb -0.34 1.88 -1.67; Nb 1.71 -0.64 1.81; Nb -0.09 1.89 1.93; Ni -2.32 0.39 -1.41; Nb 2.14 1.76 -0.22; Nb -2.53 -1.30 0.37; Nb -0.28 -3.02 1.13"}, "at_the_top": {"neighbours": {"Nb": {"count": 6, "shortest_Å": 2.42, "mean_Å": 2.69}, "Ni": {"count": 2, "shortest_Å": 2.34, "mean_Å": 2.36}}, "charge_e": -0.7, "volume_Å³": 14.7, "moment_μB": 0.0, "atoms_near": "Ni -0.12 -1.25 1.98; Ni -1.73 -0.15 -1.61; Nb 0.40 1.30 -1.99; Nb 0.73 1.38 1.91; Nb 0.58 -2.17 -1.41; Nb -1.88 -1.87 0.25; Nb 2.24 -1.12 1.41; Ni -1.71 2.34 -0.89; Nb 2.78 1.26 -0.44; Ni 2.81 -1.07 -1.36; Nb -2.14 0.31 2.65; Ni 1.16 3.26 0.09; Ni -3.47 0.11 0.26"}, "moving_most_across_the_top": "the guest", "at_the_end": {"neighbours": {"Nb": {"count": 4, "shortest_Å": 2.5, "mean_Å": 2.61}, "Ni": {"count": 6, "shortest_Å": 2.33, "mean_Å": 2.43}}, "charge_e": -0.54, "volume_Å³": 12.6, "moment_μB": 0.0}, "jump_Å": 2.57, "neighbours_left_behind": 5, "other_atoms_that_moved_over_1_Å": [], "band": [[0.0, 0.0], [0.4, 0.16], [0.9, 0.31], [1.3, 0.23], [1.9, -0.16], [2.2, -0.36], [2.4, -0.48], [2.6, -0.56]], "moved_with_spin": false, "rise_in_the_cell's_pressure_from_start_to_top_GPa": 0.01, "estimated_change_at_a_relaxed_volume_eV": {"barrier": 0.0}}}], "run_times": ["r²SCAN relaxations and elastic bands in our DFT code, for a hop into a vacancy, 4 runs (99 atoms): 28 to 43 s each on one H200.", "searches for lower electronic states, and single points in r²SCAN, PBEsol and RPBE, in our DFT code, 7 runs (99 to 100 atoms): 40 to 126 s each on one H200.", "a search for paths on the learned potential PET-MAD-S 1.6, 2 runs (99 atoms): 716 to 739 s each on 4 vCPUs (AMD EPYC).", "r²SCAN relaxations and elastic bands in our DFT code, for a hop into a vacancy, 2 runs (99 atoms): 137 to 185 s each on one H100.", "searches for lower electronic states, and single points in r²SCAN, PBEsol and RPBE, in our DFT code, 4 runs (99 to 100 atoms): 41 to 111 s each on one H100.", "r²SCAN relaxations in our DFT code, of a guest on the host's site, 2 runs (100 atoms): 1,144 to 1,291 s each on 8 vCPUs (Intel Xeon).", "r²SCAN relaxation of an element's crystal in our DFT code, 2 runs (1 atoms): 7 to 9 s each on 8 vCPUs (AMD EPYC).", "PBEsol relaxation of an element's crystal in our DFT code, 2 runs (1 atoms): 7 s each on 8 vCPUs (AMD EPYC).", "RPBE relaxation of an element's crystal in our DFT code, 2 runs (1 atoms): 6 to 8 s each on 8 vCPUs (AMD EPYC)."]}